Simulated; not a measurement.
{"formula": "TiIr2Zn", "space_group": "Fm-3m", "property": "optical response and colour of a metal", "method": {"name": "r²SCAN", "program": "dft", "known_error": "In our tests on 21 metals, its reflectance near 633 nm missed the measured one by 4 percentage points in the median, but by 19 to 28 in copper, TiN and AuAl₂, and in an earlier test by 38 in VN."}, "notes": ["The spectrum is that of independent particles, without local fields or spin–orbit coupling. The free electrons' damping isn't calculated, but taken as 0.1 eV. The transitions between bands are smeared by 0.1 eV, and their lifetimes, which would smooth peaks and dips, are left out.", "A reflectance is a flat surface's at normal incidence, and the colour is that of its mirror reflection in daylight. They and ε are means over polarisations. The film is free-standing and has that mean ε, and the sunlight is AM1.5G. The sphere is far smaller than the wavelength, and a value for a range is a mean over photon energy. The dip is the lowest clear local minimum from 390 to 750 nm, and its place is only rough.", "The lowest plasmon is taken as the first energy at which ε₁ rises through zero with an ε₂ under 2, or under 5 if that zero is sharp. The strongest peak of energy loss can lie far higher. Over 8 eV ε₁ often grazes zero, so the plasmon can be many eV wide, and another zero could have counted. Its energy hasn't been tested against measurement."], "structure": {"cell": {"a": 6.081}, "sites": [["Ti", "4a", 0, 0, 0], ["Ir", "8c", 0.25, 0.25, 0.25], ["Zn", "4b", 0.5, 0.5, 0.5]], "relaxed_in": "r²SCAN", "starting_structure": "a calculated one from the Open Quantum Materials Database"}, "values": {"unscreened_plasma_energy_of_free_electrons_eV": 1.61, "lowest_plasmon_eV": 15.37, "interband_onset_eV": null, "reflectance_percent": {"450 nm": 45, "550 nm": 55, "633 nm": 59, "650 nm": 59}, "permittivity_at_633_nm": {"ε1": 7.3, "ε2": 34}, "dip_in_reflectance": {"wavelength_nm": 470, "reflectance_percent": 43}, "interband_ε2": {"0.5 eV": 22, "0.75 eV": 20, "1 eV": 28, "1.25 eV": 35, "1.5 eV": 36, "2 eV": 32, "3 eV": 32, "5 eV": 12}, "colour_CIELAB": {"L*": 79, "a*": 3, "b*": 8, "C*": 8}, "sunlight_absorbed_by_an_opaque_piece_percent": 44, "daylight_through_a_10_nm_film_percent": 18, "absorption_of_a_small_sphere_in_water_um2_per_um3": {"400 to 700 nm": 8.2, "700 to 1350 nm": 2.3}, "mean_interband_ε2_from_800_to_2500_nm": 28}, "ground_state": {"method": "r²SCAN", "program": "dft", "energy_above_hull_meV_per_atom": 0, "magnetic_order": "none"}, "notes_on_the_results": {"notes": ["The mean ε₁ first rises through zero at 0.17 eV, but with an ε₂ of 68 that is too damped to count as a plasmon. The lowest zero that is sharp, or has little loss, is the plasmon at 15.37 eV.", "Up to 8 eV, the mean ε₂ of the transitions between bands has local peaks of 37 at 1.7 eV, 33 at 3.1 eV and 30 at 3.7 eV. It is already over 1 at 0.3 eV, the lowest energy that is looked at, so no onset is given. A clear window, in which it stays under 1 just above the plasmon, is looked for only where the plasmon lies under 5 eV.", "Between 0.5 and 5 eV, a small sphere of it in water absorbs with its most prominent peak at 2.50 eV, where its cross-section for each volume is 12 μm² per μm³ and ε is 5.5 + 17i. By 5 eV that cross-section has risen further, to 42. The sphere's plasmon needs ε₁ near −3.5 and a small ε₂."]}, "run_times": {"this_property": ["r²SCAN single point with independent-particle optics (4 atoms, 1,024 k-points, 34 empty bands): 1.8 min on 4 vCPUs (AMD EPYC)."]}}